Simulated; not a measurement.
{"formula": "BaTiIrO6", "space_group": "P312", "property": "magnetic ordering temperature, exchange couplings and magnons", "method": {"name": "r²SCAN linear response, with a classical Monte Carlo", "program": "The DFT code and UppASD 6.0.2", "known_error": "On insulators it came within a fifth of the measured ordering temperature for 10 of 16 in our first test, but within a quarter for only 3 of 11 in a second, where it gave 0.5 to 5 times the measured one."}, "notes": ["These values belong to the calculated collinear order, which may well not be the real one, and another order would have others.", "The spins are turned slightly, with all the electrons free to relax, and the energy is mapped on E = −Σ J e·e over pairs of unit vectors, so a positive J favours parallel spins.", "The response is on a k-mesh of 108 points, with 192 empty bands and a smearing of 0.05 eV.", "The model leaves out anisotropy, which can hold a collinear order against a small gain.", "The Curie–Weiss temperature is much rougher than an ordering temperature, and can have the wrong sign where couplings compete.", "A coupling's neighbours are the number of such pairs that an atom of its first site has, on average.", "With the same couplings, quantum spins S would have mean-field and Curie–Weiss temperatures (S + 1)/S times as large as these classical ones.", "The values leave out spin–orbit coupling.", "The remaining notes are on the crystal's structure and ground state.", "With spin–orbit coupling a gap in r²SCAN is usually too narrow, so it needn't be nearer the real one than the gap without.", "The magnetic orders were compared without spin–orbit coupling, which is strong on Ir, and can change which is lowest.", "r²SCAN can choose the wrong magnetic order, or give one to a crystal that really has none."], "caution": "Some of these results are doubtful; see the notes after them.", "values": {"neel_temperature_K": null, "mean_field_temperature_K": null, "curie_weiss_temperature_K": -151, "model_keeps_the_order": false, "magnon_bandwidth_meV": null, "mean_spins_with_what_they_induce_μB": {"Ir": 2.88}, "chief_couplings": [{"pair": "Ir–Ir", "distance_Å": 5.19, "neighbours": 6, "spins": "67% opposed", "J_meV": -5.56}, {"pair": "Ir–Ir", "distance_Å": 5.76, "neighbours": 2, "spins": "parallel", "J_meV": -0.82}, {"pair": "Ir–Ir", "distance_Å": 7.75, "neighbours": 6, "spins": "67% opposed", "J_meV": -0.72}, {"pair": "Ir–Ir", "distance_Å": 7.75, "neighbours": 6, "spins": "67% opposed", "J_meV": 0.1}]}, "structure": {"cell": {"a": 5.192, "c": 5.76}, "sites": [["Ba", "1a", 0, 0, 0], ["Ti", "1d", "1/3", "2/3", 0.5], ["Ir", "1f", "2/3", "1/3", 0.5], ["O", "6l", 0.3868, 0.0052, 0.6881]], "relaxed_in": "r²SCAN", "starting_structure": "a calculated one from the Alexandria database"}, "ground_state": {"method": "r²SCAN", "program": "dft", "energy_above_hull_meV_per_atom": 35, "magnetic_order": "antiferromagnetic", "kind_of_order_is_decided_in_this_method": false}, "notes_on_the_results": {"notes": ["In this calculation it is an insulator. The moment on O (0.18 μB) counts as induced, and not as a spin.", "All of one atom's couplings add up to: Ir +12.5 meV. In such a sum each counts as positive where it favours this order. The model fades them out between 7 and 14 Å, and each sum is of the faded ones, though the chief couplings are given whole. Pairs that the crystal's symmetry relates have different couplings in this order, which no Heisenberg model on a rigid lattice would give. The couplings are therefore averaged, and then add up to: Ir +10.7 meV. In the model, parallel spins lie 25 meV per spin above this order, with the structure held.", "Cooled in UppASD, the model ends in a spiral or canted state, 5.0 meV per spin below this order. That gain is 48.4% of the cooled state's energy. In that state the Ir–Ir pairs at 5.19 Å that are parallel in this order have a mean cosine of −0.50, and the Ir–Ir pairs at 5.19 Å that are opposed in this order have a mean cosine of −0.50. That is for the averaged couplings. With those that were calculated, a small turn lowers this order's energy markedly, so a canted state or another order may lie lower.", "In a classical Monte Carlo (UppASD) the cooled state orders at 45 K, against 80 K in mean field. Since that state isn't the collinear order that was calculated, neither of its temperatures is given as a value. Couplings from small turns may not hold so far from the calculated order, so they suggest only that turning some spins would lower it.", "In our tests this response put near neighbours' couplings up to about 4 meV too far in favour of the order that it started from. With couplings as weak as these, that can decide whether the order is stable, and raise its temperature and its magnons' energies and speeds.", "The remaining notes are on the crystal's structure and ground state.", "The magnetic order is undecided, since the states that were compared may fill their orbitals differently.", "Without a U, the gap in r²SCAN of a compound with moments on an open d shell can be several times too narrow."]}, "run_times": {"this_property": ["r²SCAN single point (18 atoms, 60 k-points, spin-polarised, light settings): 12 s on 16 vCPUs (AMD EPYC).", "r²SCAN single point with exchange couplings (18 atoms, 108 k-points, spin-polarised): 12 min on 16 vCPUs (Intel Xeon).", "UppASD, classical Heisenberg Monte Carlo temperature scan with the model's ground state (2 spins and 82 couplings per cell, supercells of some thousands of spins): 30 s on 16 vCPUs (Intel Xeon).", "Together these used 3.4 vCPU-hours."]}}